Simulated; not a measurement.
{"formula": "Rb4YI7", "space_group": "C2/m", "property": "Bader charges", "method": {"name": "r²SCAN+rVV10, with Bader's analysis of the density", "program": "our DFT code", "known_error": "In our tests on over 100 crystals, our DFT code's and VASP's mean charges of an element differed by 0.01 e in the median, and by about 0.3 e at most, in perchlorates, where our DFT code's match a calculation with all the electrons."}, "notes": ["Sites are numbered by element in the order of the structure's list, and are given only where an element's atoms differ by 0.05 e or more.", "A Bader charge is not an oxidation state: in a salt it's usually smaller, and in an alloy it also counts how the atoms share the space.", "Our own script averages the atoms' charges, and gives any maximum of the density on a bond between two like atoms of a non-metal or metalloid to those atoms.", "The values leave out spin–orbit coupling.", "The remaining notes are on the crystal's structure and ground state.", "The gap of a halide in r²SCAN+rVV10 is typically 25 to 35% too narrow, by our tests.", "With spin–orbit coupling a gap in r²SCAN+rVV10 is usually too narrow, so it needn't be nearer the real one than the gap without."], "values": {"mean_charges_e": {"Rb": 0.84, "Y": 1.97, "I": -0.76}, "charges_of_unlike_sites_e": {"I1": -0.73, "I2": -0.75, "I3": -0.74, "I4": -0.82}, "mean_basin_volumes_Å3": {"Rb": 30.9, "Y": 15.7, "I": 57.5}}, "structure": {"cell": {"a": 17.953, "b": 5.98, "c": 11.994, "beta": 107.86}, "sites": [["Rb", "4i", 0.2518, 0, 0.6834], ["Rb", "4i", 0.4785, 0, 0.2888], ["Y", "2a", 0, 0, 0], ["I", "2b", 0, 0.5, 0], ["I", "4i", 0.1333, 0, 0.8955], ["I", "4i", 0.1095, 0, 0.2455], ["I", "4i", 0.3512, 0, 0.4591]], "relaxed_in": "r²SCAN+rVV10", "starting_structure": "a calculated one from the Alexandria database"}, "ground_state": {"method": "r²SCAN+rVV10", "program": "our DFT code", "energy_above_hull_meV_per_atom": 77, "magnetic_order": "none"}, "notes_on_the_results": {"notes": ["The basins leave out 12% of the cell, where the density is under 0.001 electrons per bohr³."]}, "run_times": {"this_property": ["Our DFT code, r²SCAN+rVV10 single point with Bader charges (12 atoms, 80 k-points): 37 s on 16 vCPUs (Intel Xeon)."]}}